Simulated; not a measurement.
{"material": "amorphous SiO₂/largely crystalline HfO₂ with an oxide layer of 50% Ge and 50% V, at 3.6×10¹⁴ cations/cm²", "family": "thinner and thicker dipole layers between amorphous silica and largely crystalline hafnia", "design": {"dopant": "V", "codopant": "Ge", "share": 50, "cations": 4}, "added_cations_1e14_per_cm2": {"Ge": 1.81, "V": 1.81}, "method": "Learned potentials made this structure. NEP89 quenched the two films, and PET-MAD relaxed them, and then, with every mass set to 25 u, melted the middle of the stack at 5000 K, held it at 3200 K for 4.5 ps, cooled it to 1400 K in 9 ps and then to 100 K, and relaxed it. r²SCAN at 500 eV (PAW, Γ point, dipole correction) then relaxed it for up to 12 steps, towards 0.12 eV/Å. Atoms tagged 0 stayed where the potentials put them, and those tagged 2 moved as one body. The undoped stacks' and crystalline oxides' values were calculated beforehand in the DFT code, with the same PAW files. A threshold shift is the vacuum step of a blank, which is the same stack with a layer of HfO₂, less this stack's. The blank's layer has as many cations as this one. What HSE06 adds to the blank is taken from a blank with eight. No cell was tested for whether bonds still join the silica to the hafnia.", "check_against_measurements": "At this dose the method failed its check. With La, Al and Y, mean shifts from the blank were 0.165 V off, where predicting no shift gives 0.166, though the three came out in the measured order. From the stack with no layer, which wasn't the check's zero, they were 0.05 V off. The measured values were interpolated or scaled from other doses, and the other elements and quantities are unchecked at this one. No measured shift was compared for Ge. No measured shift was compared for V.", "limits": "There is no silicon channel, gate metal or fixed charge, and the layer was put at the interface by hand. The potentials have no explicit long-range electrostatics. PET-MAD's energies favour large dipoles more than r²SCAN's do, so it probably exaggerates differences between layers. The slab's free faces can set its gap. The melt's height is fixed by an assumed volume for each oxide, which the added thickness mostly repeats.", "note": "This is one small glass. Its step scatters from glass to glass by 0.6 to 1.2 V, depending on the layer, so only the mean of many is a prediction. A state's shares are as the DFT code divides it among the atoms, and another division would give other shares.", "zero_of_the_shifts": "The blank only adds HfO₂ to HfO₂, which should shift nothing, yet its vacuum step lies 0.21 ± 0.05 V from that of the stack with no layer, for an unknown cause. So the zero of these shifts is unsure by about that much, and those from the blank were mostly more negative than the measured ones. This layer's mean shift is negative from the blank and positive from the stack with no layer, so the calculation doesn't show which way it moves a threshold.", "threshold_shift_of_all_cells_V": {"mean": -0.14, "standard_error": 0.072, "cells": 121, "mean_from_the_stack_with_no_layer": 0.063}, "r2SCAN": {"vacuum_step_hafnia_less_silica_eV": -2.046, "slab_gap_eV": 2.342, "highest_filled_state_shares": {"Si": 0.01, "O": 0.94, "Hf": 0.06, "V": 0.0, "Ge": 0.0}, "lowest_empty_state_shares": {"Si": 0.01, "O": 0.27, "Hf": 0.02, "V": 0.69, "Ge": 0.02}, "threshold_shift_V": 0.111, "largest_force_left_eV_per_angstrom": 0.084, "dopants": {"Ge": {"effective_coordination_number": 3.97, "oxygen_bond_angstrom": 1.745, "share_of_its_oxygens_on_Si": 0.5, "share_of_its_oxygens_on_Hf": 0.25}, "V": {"effective_coordination_number": 4.12, "oxygen_bond_angstrom": 1.736, "share_of_its_oxygens_on_Si": 0.25, "share_of_its_oxygens_on_Hf": 0.38}}, "Si_O_Si_bridges": 43, "oxygens_on_one_Si": 10, "O_O_bonds": 0}, "structure_from_the_learned_potentials": {"cell_angstrom": [10.5, 10.5, 28.0], "elements": "Si O O O O Si Si O O O Si O Si O O Si Si O Si Si O O O O O O O Si O O Si O O O O O O O Si O Si Si O O Si O Si O O O O Si O O O O Si O O O Si O O Si O O Si O O Si Si Si O Hf Hf O O O O O O O O Hf O Hf O O O O O Hf O Hf O Hf O O O O O Hf Hf O O Hf Hf O O O O O Hf Hf O O O O Hf Hf O O O O Hf Hf O O O O Hf Hf O O Hf Hf O Hf Hf O O O Hf O V O O O V O O O O O O Ge Ge", "tags": "0000010110110111001010101011001011000011011001010110110111100001101001002212221211111122212121211221211122121112221111221221121112222221122122111111111111111", "positions_angstrom": [[2.89, 8.423, 5.761], [7.888, 6.806, 6.109], [8.286, 2.009, 7.087], [9.665, 8.575, 5.613], [4.387, 8.602, 5.185], [6.595, 3.217, 14.265], [6.776, 9.222, 8.642], [4.26, 3.906, 9.46], [8.143, 5.936, 12.94], [8.072, 8.752, 7.778], [6.786, 9.834, 13.298], [10.119, 3.601, 9.772], [1.938, 3.24, 6.828], [7.064, 0.007, 9.538], [4.545, 0.766, 16.988], [9.366, 5.052, 9.779], [1.843, 8.073, 8.302], [3.144, 2.26, 6.348], [7.139, 5.107, 11.933], [1.388, 6.0, 6.303], [5.792, 2.097, 10.496], [4.971, 0.527, 5.596], [2.411, 10.013, 11.871], [1.742, 9.541, 5.404], [7.997, 4.857, 10.603], [8.966, 5.626, 8.297], [10.395, 6.036, 10.597], [8.128, 5.756, 14.532], [0.643, 9.047, 7.761], [0.4, 2.81, 6.524], [9.886, 2.0, 9.991], [2.182, 4.626, 6.065], [4.246, 8.182, 11.33], [6.699, 3.693, 12.667], [7.006, 9.18, 5.351], [5.868, 2.868, 6.04], [1.496, 6.551, 7.834], [10.315, 5.756, 6.005], [2.681, 8.509, 11.3], [6.344, 8.065, 9.736], [8.16, 8.385, 6.184], [7.025, 1.096, 10.728], [7.699, 2.168, 14.795], [10.125, 0.452, 6.133], [8.85, 5.644, 6.674], [2.72, 2.135, 10.524], [0.329, 9.528, 6.223], [2.118, 8.422, 9.8], [4.987, 1.571, 8.099], [8.378, 1.915, 10.504], [1.87, 7.281, 11.991], [9.874, 1.693, 7.105], [6.829, 0.532, 12.203], [5.917, 6.11, 11.538], [2.157, 7.042, 5.325], [6.592, 8.48, 12.412], [5.792, 7.715, 11.235], [2.189, 4.809, 10.81], [8.211, 9.81, 14.062], [5.635, 9.435, 7.515], [4.702, 1.822, 6.507], [6.578, 3.609, 8.401], [3.113, 8.473, 7.378], [1.196, 5.859, 11.568], [0.193, 1.167, 11.107], [1.97, 3.516, 8.413], [2.717, 3.617, 9.842], [10.328, 1.296, 8.59], [8.047, 4.34, 6.21], [5.38, 2.798, 9.124], [7.188, 3.207, 6.932], [5.518, 9.542, 5.902], [3.535, 2.283, 20.987], [0.034, 0.813, 22.38], [5.647, 6.302, 16.258], [7.03, 2.283, 20.991], [5.279, 4.77, 22.757], [5.285, 7.212, 22.808], [3.872, 6.128, 17.362], [5.286, 10.02, 22.753], [1.533, 6.387, 15.621], [0.009, 7.414, 17.797], [9.328, 0.921, 18.626], [3.363, 10.29, 18.593], [1.413, 3.635, 15.017], [10.277, 5.511, 18.761], [0.031, 4.811, 20.8], [0.029, 7.534, 20.994], [0.039, 10.062, 20.796], [8.35, 6.047, 18.291], [1.787, 10.017, 22.751], [8.418, 7.858, 17.309], [3.532, 4.812, 20.801], [3.383, 4.483, 18.57], [0.032, 2.286, 20.994], [7.061, 4.026, 18.648], [3.369, 8.955, 17.09], [3.532, 7.532, 20.997], [8.78, 4.77, 22.755], [1.876, 8.819, 19.092], [7.036, 7.53, 20.988], [0.029, 9.771, 18.527], [5.307, 9.336, 16.217], [10.394, 1.887, 16.185], [1.786, 1.959, 22.803], [3.535, 0.813, 22.378], [0.171, 2.464, 18.148], [8.778, 7.215, 22.815], [6.808, 4.806, 14.831], [8.633, 8.94, 19.096], [6.13, 4.606, 17.133], [3.538, 10.057, 20.796], [7.033, 6.064, 22.384], [8.781, 3.4, 21.282], [5.134, 3.701, 19.282], [5.329, 9.84, 18.933], [4.812, 7.701, 15.185], [0.201, 4.332, 17.319], [7.031, 0.815, 22.382], [8.782, 8.65, 21.279], [9.777, 9.521, 16.658], [1.78, 4.767, 22.756], [8.786, 10.023, 22.747], [3.382, 3.336, 16.959], [8.822, 0.515, 15.473], [1.782, 8.648, 21.279], [2.617, 1.142, 15.354], [1.765, 3.341, 19.204], [1.505, 0.765, 18.296], [5.28, 1.964, 22.81], [5.281, 3.402, 21.282], [5.285, 8.648, 21.281], [1.776, 7.209, 22.809], [7.033, 10.06, 20.799], [0.028, 6.063, 22.385], [7.22, 0.271, 18.714], [1.867, 5.971, 18.855], [1.783, 3.401, 21.28], [3.529, 6.062, 22.387], [5.656, 10.128, 14.418], [8.78, 1.963, 22.809], [7.033, 4.808, 20.8], [2.153, 7.288, 17.395], [6.304, 7.785, 17.385], [0.734, 5.123, 14.792], [0.117, 0.511, 14.225], [1.777, 2.151, 13.088], [5.08, 2.758, 14.715], [1.141, 1.727, 14.72], [9.501, 5.077, 15.028], [0.805, 5.289, 13.049], [6.977, 2.094, 18.19], [9.08, 3.599, 19.168], [7.308, 10.074, 16.79], [7.797, 7.007, 15.484], [4.046, 2.102, 15.977], [1.829, 1.156, 11.659]]}, "structure_after_r2SCAN": {"cell_angstrom": [10.5, 10.5, 28.0], "elements": "Si O O O O Si Si O O O Si O Si O O Si Si O Si Si O O O O O O O Si O O Si O O O O O O O Si O Si Si O O Si O Si O O O O Si O O O O Si O O O Si O O Si O O Si O O Si Si Si O Hf Hf O O O O O O O O Hf O Hf O O O O O Hf O Hf O Hf O O O O O Hf Hf O O Hf Hf O O O O O Hf Hf O O O O Hf Hf O O O O Hf Hf O O O O Hf Hf O O Hf Hf O Hf Hf O O O Hf O V O O O V O O O O O O Ge Ge", "tags": "0000010110110111001010101011001011000011011001010110110111100001101001002212221211111122212121211221211122121112221111221221121112222221122122111111111111111", "positions_angstrom": [[2.89, 8.423, 5.761], [7.888, 6.806, 6.109], [8.286, 2.009, 7.087], [9.665, 8.575, 5.613], [4.387, 8.602, 5.185], [6.768, 3.226, 14.246], [6.776, 9.222, 8.642], [4.278, 3.912, 9.447], [8.274, 5.955, 12.922], [8.072, 8.752, 7.778], [6.916, 9.873, 13.281], [10.144, 3.62, 9.754], [1.938, 3.24, 6.828], [7.074, 0.014, 9.528], [4.747, 0.774, 16.979], [9.4, 5.071, 9.77], [1.843, 8.073, 8.302], [3.144, 2.26, 6.348], [7.225, 5.147, 11.94], [1.388, 6.0, 6.303], [5.8, 2.094, 10.497], [4.971, 0.527, 5.596], [2.422, 10.011, 11.847], [1.742, 9.541, 5.404], [8.03, 4.891, 10.587], [8.966, 5.626, 8.297], [10.43, 6.045, 10.602], [8.321, 5.753, 14.508], [0.643, 9.047, 7.761], [0.4, 2.81, 6.524], [9.901, 2.024, 9.979], [2.182, 4.626, 6.065], [4.287, 8.196, 11.36], [6.812, 3.722, 12.662], [7.006, 9.18, 5.351], [5.868, 2.868, 6.04], [1.496, 6.551, 7.834], [10.315, 5.756, 6.005], [2.718, 8.506, 11.293], [6.357, 8.074, 9.746], [8.16, 8.385, 6.184], [7.052, 1.11, 10.708], [7.88, 2.181, 14.763], [10.125, 0.452, 6.133], [8.85, 5.644, 6.674], [2.748, 2.131, 10.487], [0.329, 9.528, 6.223], [2.157, 8.411, 9.795], [4.987, 1.571, 8.099], [8.392, 1.944, 10.475], [1.913, 7.278, 11.984], [9.874, 1.693, 7.105], [6.912, 0.576, 12.198], [5.988, 6.148, 11.601], [2.157, 7.042, 5.325], [6.663, 8.525, 12.408], [5.838, 7.744, 11.259], [2.222, 4.815, 10.789], [8.358, 9.843, 14.018], [5.635, 9.435, 7.515], [4.702, 1.822, 6.507], [6.578, 3.609, 8.401], [3.113, 8.473, 7.378], [1.242, 5.86, 11.556], [0.215, 1.237, 11.127], [1.97, 3.516, 8.413], [2.738, 3.621, 9.823], [10.328, 1.296, 8.59], [8.047, 4.34, 6.21], [5.388, 2.795, 9.123], [7.188, 3.207, 6.932], [5.518, 9.542, 5.902], [3.745, 2.369, 20.961], [0.244, 0.899, 22.354], [5.847, 6.308, 16.206], [7.24, 2.369, 20.966], [5.489, 4.856, 22.731], [5.495, 7.298, 22.782], [4.066, 6.134, 17.302], [5.496, 10.106, 22.728], [1.731, 6.361, 15.576], [0.222, 7.444, 17.74], [9.532, 0.963, 18.583], [3.564, 10.316, 18.567], [1.607, 3.608, 15.0], [10.497, 5.54, 18.723], [0.241, 4.897, 20.774], [0.239, 7.62, 20.969], [0.249, 10.148, 20.77], [8.567, 6.086, 18.27], [1.997, 10.103, 22.725], [8.628, 7.877, 17.279], [3.742, 4.898, 20.776], [3.592, 4.522, 18.534], [0.242, 2.372, 20.968], [7.267, 4.051, 18.62], [3.584, 8.953, 17.085], [3.742, 7.618, 20.972], [8.99, 4.856, 22.73], [2.076, 8.865, 19.066], [7.246, 7.616, 20.963], [0.237, 9.813, 18.49], [5.501, 9.334, 16.204], [10.564, 1.899, 16.15], [1.996, 2.045, 22.778], [3.745, 0.899, 22.353], [0.379, 2.501, 18.102], [8.988, 7.301, 22.789], [7.006, 4.808, 14.83], [8.846, 8.988, 19.07], [6.329, 4.631, 17.124], [3.748, 10.143, 20.771], [7.243, 6.15, 22.358], [8.991, 3.486, 21.256], [5.344, 3.758, 19.261], [5.535, 9.846, 18.917], [5.022, 7.713, 15.149], [0.409, 4.368, 17.272], [7.241, 0.901, 22.357], [8.992, 8.736, 21.254], [9.968, 9.549, 16.631], [1.99, 4.853, 22.73], [8.996, 10.109, 22.722], [3.588, 3.327, 16.957], [9.002, 0.521, 15.439], [1.992, 8.734, 21.254], [2.822, 1.145, 15.328], [1.954, 3.412, 19.178], [1.719, 0.812, 18.258], [5.49, 2.05, 22.784], [5.491, 3.488, 21.256], [5.495, 8.734, 21.255], [1.986, 7.295, 22.784], [7.243, 10.146, 20.773], [0.238, 6.149, 22.36], [7.428, 0.298, 18.686], [2.078, 6.013, 18.81], [1.993, 3.487, 21.254], [3.739, 6.148, 22.361], [5.82, 10.176, 14.434], [8.99, 2.049, 22.783], [7.243, 4.894, 20.775], [2.356, 7.306, 17.34], [6.509, 7.784, 17.333], [0.912, 5.09, 14.781], [0.315, 0.444, 14.242], [1.893, 2.123, 13.067], [5.26, 2.781, 14.708], [1.321, 1.693, 14.698], [9.673, 5.032, 15.001], [0.908, 5.255, 13.04], [7.18, 2.119, 18.166], [9.306, 3.65, 19.14], [7.507, 10.084, 16.77], [8.035, 7.013, 15.458], [4.237, 2.101, 15.958], [1.866, 1.154, 11.62]]}, "run_times": ["melt and quench of 2 cells with the learned potential PET-MAD, 64 runs (157 atoms): 1,964 to 4,456 s each on 4 vCPUs (AMD EPYC, Intel Xeon).", "r²SCAN relaxation, 128 runs (157 atoms): 90 to 927 s each on 16 vCPUs (AMD EPYC, Intel Xeon).", "HSE06 single point, 4 runs (157 atoms): 409 to 701 s each on 16 vCPUs (AMD EPYC)."]}